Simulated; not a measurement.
{"formula": "Ba4TiSb4", "space_group": "P4_2/nmc", "property": "spin–orbit splittings at the band edges", "method": {"name": "r²SCAN with spin–orbit coupling", "program": "dft", "known_error": "In our tests on 11 semiconductors with no atom heavier than tellurium, r²SCAN's split-off energies were typically 5% under the measured ones (in Carrier and Wei, arXiv:cond-mat/0403409), while its gaps are usually too narrow, and its spin splittings have had only one test against measurement (Sakano et al., arXiv:1205.3005)."}, "notes": ["The bands, and so the gap, were made self-consistent with spin–orbit coupling, with no atom moved.", "The crystal has an inversion, which with time reversal keeps every level twofold, so no band's spins are split.", "Coordinates of k are in the reciprocal axes of the conventional cell.", "The remaining notes are on the crystal's structure and ground state.", "Without spin–orbit coupling, a narrow gap in r²SCAN+rVV10 of a compound of Sb, Te, Hg or Tl can be too wide as well as too narrow.", "With spin–orbit coupling a gap in r²SCAN+rVV10 is usually too narrow, so it needn't be nearer the real one than the gap without."], "values": {"r²SCAN_gap_without_the_coupling_eV": 0.85, "r²SCAN_gap_with_the_coupling_eV": 0.71, "valence_top_at": "Γ", "conduction_bottom_at": "near k = (0, 0, 0.13)", "valence_spin_splitting_meV": 0, "valence_spin_splitting_coefficient_α_eV_Å": 0, "conduction_spin_splitting_meV": 0, "conduction_spin_splitting_coefficient_α_eV_Å": 0}, "structure": {"origin_choice": 2, "cell": {"a": 9.975, "c": 7.267}, "sites": [["Ba", "8g", 0.25, 0.0228, 0.5653], ["Ti", "2a", 0.75, 0.25, 0.75], ["Sb", "8g", 0.25, 0.5249, 0.0484]], "relaxed_in": "r²SCAN+rVV10", "starting_structure": "a calculated one from the Alexandria database"}, "ground_state": {"method": "r²SCAN+rVV10", "program": "dft", "energy_above_hull_meV_per_atom": 17, "magnetic_order": "none"}, "notes_on_the_results": {"notes": ["Without the coupling, neither edge is a threefold level that lies clear of the other bands, so no split-off energy is given.", "The remaining notes are on the crystal's structure and ground state.", "Another structure of this formula, one built by analogy with a form of Ba₄TiAs₄, in space group P-43n, lies 17 meV per atom below the crystal."]}, "run_times": {"this_property": ["r²SCAN single point, 2 runs (18 atoms): 16 s (16 k-points) and 27 s (54 k-points) on 4 vCPUs (AMD EPYC).", "r²SCAN single point with band energies, 3 runs (18 atoms, 54 k-points): from 12 s (bands at 9 k-points) to 19 s (bands at 38 k-points) on 16 vCPUs (AMD EPYC), summing to 43 s.", "r²SCAN+SOC single point with band energies (18 atoms, 24 k-points, with a search for the band edges over many further k-points): 37 s on 16 vCPUs (AMD EPYC).", "Together these used 24 vCPU-minutes."]}}